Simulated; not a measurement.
{"material": "YInO₃/CaSnO₃ on YInO₃(001)", "family": "junctions of perovskite oxides", "design": {"substrate": "YInO3", "face": "001", "first": "YInO3", "second": "CaSnO3"}, "junction": "YInO₃/CaSnO₃ on YInO₃(001)", "structure": "perovskite", "substrate": "YInO₃", "face": "(001)", "method": {"program": "dft", "version": "0.2.0 for most permittivities and relaxations of superlattices", "settings": "PAW at 520 eV. Each layer is relaxed in r²SCAN as a strained bulk crystal. Its band edges are those of a dielectric-dependent hybrid, which is PBE0 with its share of exact exchange set once to the inverse of the layer's electronic permittivity in r²SCAN. r²SCAN adds the shifts from a finer k-mesh and from spin–orbit coupling. The potentials at the atoms of an r²SCAN superlattice line up the two layers, whose middles are held while the interfaces relax, and the barriers are the mean of its two interfaces'."}, "check_against_measurements": {"summary": "The barrier for holes was compared with five measured junctions (Schafranek et al., 2011; Treske et al., 2015; Baniecki et al., 2017; Kim et al., 2019; Hoffmann et al., 2026), which are too few for a verdict. Two of the five are photoemission values that their authors think 0.3 and 0.4 eV too small, and two more junctions were left out since laboratories disagree. Its mean error was 0.58 eV in a value, more than the measured values' mean size of 0.34 eV, and 0.43 eV in a change between two junctions, which beats predicting no change (0.73 eV) only through one of the five. Two barriers calculated as 1.1 eV were measured as 0.16 and 0.30 eV, and one calculated as −0.54 eV as 0.15 eV. HSE06, which hadn't been chosen beforehand, did better on the same five, with 0.37 eV in a value and 0.16 eV in a change. The barrier for electrons did worse than predicting no change, with a mean error of 1.2 eV on six junctions, whose values were derived from valence offsets and gaps, or from tunnelling fits that their authors call underestimates (Kim et al., 2017 and 2019; Cho et al., 2021). Alloys and the gaps are unchecked.", "properties": {"barrier for holes": {"bar": "missed, with too few cases, an error in a change of 0.43 eV, against a bar of 0.35 and 0.73 for predicting no change, and an error in a value of 0.58 eV, against a bar of 0.17", "least_change_taken_as_resolved": "0.75 eV"}}, "failed": {"barrier for electrons": "an error in a change of 0.83 eV, against a bar of 0.13 and 0.27 for predicting no change"}}, "warnings": "An alloy is one small ordered cell, the interfaces are undoped, and the atoms don't vibrate. Whether a layer could be grown, or would relax its strain, separate or take another structure, is untested. Each bulk layer keeps a centre of inversion, so a ferroelectric is calculated unpolarised. The superlattice's free planes can polarise. In five junctions with a titanate, barring their moves in the plane changed the r²SCAN line-up by up to 0.05 eV. Relaxed in the DFT code's r²SCAN, eleven alloys' lattice constants lay from 0.1% below to 0.8% above the interpolated ones, so an alloy's strains can be out by that much. Two B cations in equal amounts are in rock-salt order, whose gap may be far from a random alloy's. The layers share an AO plane at one interface and a BO₂ plane at the other, and the barriers are the mean of the two. Those planes leave no charge even where the cations' valences differ, so any electron gas is left out.", "definitions": "The barrier for electrons is the second layer's conduction edge less the first's, and that for holes is the first's valence edge less the second's. Of the four methods, the last is the result, and the only one that the check against measurements speaks of. The substrate only sets the lattice in the plane. Strain is positive under tension, against a lattice that in an alloy is interpolated linearly between calculated ones.", "barriers_from_the_first_layer_into_the_second_eV": {"r²SCAN": {"electrons": -1.174, "holes": 0.904}, "HSE06": {"electrons": -1.213, "holes": 0.988}, "dielectric-dependent hybrid": {"electrons": -1.17, "holes": 1.082}, "that hybrid with spin–orbit coupling": {"electrons": -1.168, "holes": 1.085}}, "calculated_alignment": "staggered (type II)", "layers": [{"material": "YInO₃", "is_an_ordered_model_of_an_alloy": false, "strains_along_the_cell_vectors_in_the_plane_percent": [0.0, 0.0], "principal_strains_in_the_plane_percent": [0.0, 0.0], "strain_along_the_growth_percent": 0.61, "mean_bonds_A": {"In–O": 2.167}, "mean_B_O_B_angles_degrees": {"in the plane": 138.5, "across the plane": 132.1}, "electronic_permittivity_r2scan": 4.23, "share_of_exact_exchange": 0.236, "orbitals_of_the_edges_r2scan": {"valence": {"O 2p": 0.943, "In 4d": 0.054}, "conduction": {"O 2s": 0.267, "O 2p": 0.134, "In 5s": 0.339, "Y 4s": 0.01, "Y 5s": 0.247}}, "gap_eV": {"r²SCAN": 3.358, "HSE06": 4.203, "dielectric-dependent hybrid": 4.798, "that hybrid with spin–orbit coupling": 4.797}, "structure_before_relaxing_A": {"symbols": ["O", "O", "O", "O", "O", "O", "O", "O", "O", "O", "O", "O", "In", "In", "In", "In", "Y", "Y", "Y", "Y"], "cell": [[5.676, 0.0, 0.0], [0.0, 5.676, 0.0], [0.0, 0.0, 8.027]], "positions": [[1.2771, 1.5609, -0.200677], [4.1151, 1.2771, 0.200677], [1.5609, 4.3989, -0.200677], [4.3989, 4.1151, 0.200677], [0.283797, 0.0, 2.00675], [2.554203, 2.838, 2.00675], [1.2771, 1.5609, 4.214177], [4.1151, 1.2771, 3.812823], [1.5609, 4.3989, 4.214177], [4.3989, 4.1151, 3.812823], [-0.283797, 0.0, 6.02025], [3.121797, 2.838, 6.02025], [0.0, 0.0, 0.0], [2.838, 2.838, 0.0], [0.0, 0.0, 4.0135], [2.838, 2.838, 4.0135], [2.838, 0.0, 2.00675], [0.0, 2.838, 2.00675], [2.838, 0.0, 6.02025], [0.0, 2.838, 6.02025]]}, "structure_after_relaxing_A": {"symbols": ["O", "O", "O", "O", "O", "O", "O", "O", "O", "O", "O", "O", "In", "In", "In", "In", "Y", "Y", "Y", "Y"], "cell": [[5.676, 0.0, 0.0], [0.0, 5.676, 0.0], [0.0, 0.0, 8.076173]], "positions": [[1.080197, 1.755893, 7.485109], [3.918197, 1.082107, 0.591064], [1.757803, 4.593893, 7.485109], [4.595803, 3.920107, 0.591064], [0.806085, 0.391867, 2.019043], [2.031915, 3.229867, 2.019043], [1.080197, 1.755893, 4.629151], [3.918197, 1.082107, 3.447022], [1.757803, 4.593893, 4.629151], [4.595803, 3.920107, 3.447022], [4.869915, -0.391867, 6.05713], [3.644085, 2.446133, 6.05713], [0.0, -0.0, 0.0], [2.838, 2.838, 0.0], [-0.0, -0.0, 4.038087], [2.838, 2.838, 4.038087], [2.939238, -0.329197, 2.019043], [-0.101238, 2.508803, 2.019043], [2.736762, 0.329197, 6.05713], [0.101238, 3.167197, 6.05713]]}}, {"material": "CaSnO₃", "is_an_ordered_model_of_an_alloy": false, "strains_along_the_cell_vectors_in_the_plane_percent": [1.48, 1.48], "principal_strains_in_the_plane_percent": [1.48, 1.48], "strain_along_the_growth_percent": -1.08, "mean_bonds_A": {"Sn–O": 2.075}, "mean_B_O_B_angles_degrees": {"in the plane": 148.5, "across the plane": 144.3}, "electronic_permittivity_r2scan": 3.98, "share_of_exact_exchange": 0.251, "orbitals_of_the_edges_r2scan": {"valence": {"O 2p": 0.991, "Sn 4d": 0.007}, "conduction": {"O 2s": 0.236, "O 2p": 0.238, "Sn 5s": 0.382, "Ca 3s": 0.006, "Ca 4s": 0.137}}, "gap_eV": {"r²SCAN": 3.088, "HSE06": 3.978, "dielectric-dependent hybrid": 4.71, "that hybrid with spin–orbit coupling": 4.714}, "structure_before_relaxing_A": {"symbols": ["O", "O", "O", "O", "O", "O", "O", "O", "O", "O", "O", "O", "Sn", "Sn", "Sn", "Sn", "Ca", "Ca", "Ca", "Ca"], "cell": [[5.676, 0.0, 0.0], [0.0, 5.676, 0.0], [0.0, 0.0, 7.839404]], "positions": [[1.2771, 1.5609, -0.196002], [4.1151, 1.2771, 0.196002], [1.5609, 4.3989, -0.196002], [4.3989, 4.1151, 0.196002], [0.283775, 0.0, 1.959851], [2.554225, 2.838, 1.959851], [1.2771, 1.5609, 4.115704], [4.1151, 1.2771, 3.7237], [1.5609, 4.3989, 4.115704], [4.3989, 4.1151, 3.7237], [-0.283775, 0.0, 5.879553], [3.121775, 2.838, 5.879553], [0.0, 0.0, 0.0], [2.838, 2.838, 0.0], [0.0, 0.0, 3.919702], [2.838, 2.838, 3.919702], [2.838, 0.0, 1.959851], [0.0, 2.838, 1.959851], [2.838, 0.0, 5.879553], [0.0, 2.838, 5.879553]]}, "structure_after_relaxing_A": {"symbols": ["O", "O", "O", "O", "O", "O", "O", "O", "O", "O", "O", "O", "Sn", "Sn", "Sn", "Sn", "Ca", "Ca", "Ca", "Ca"], "cell": [[5.676, 0.0, 0.0], [0.0, 5.676, 0.0], [0.0, 0.0, 7.823709]], "positions": [[1.144512, 1.684595, 7.406273], [3.982512, 1.153405, 0.417436], [1.693488, 4.522595, 7.406273], [4.531488, 3.991405, 0.417436], [0.589587, 0.221097, 1.955927], [2.248413, 3.059097, 1.955927], [1.144512, 1.684595, 4.32929], [3.982512, 1.153405, 3.494418], [1.693488, 4.522595, 4.32929], [4.531488, 3.991405, 3.494418], [5.086413, -0.221097, 5.867782], [3.427587, 2.616903, 5.867782], [0.0, 0.0, -0.0], [2.838, 2.838, -0.0], [0.0, 0.0, 3.911854], [2.838, 2.838, 3.911854], [2.900187, -0.271963, 1.955927], [-0.062187, 2.566037, 1.955927], [2.775813, 0.271963, 5.867782], [0.062187, 3.109963, 5.867782]]}}], "superlattice": {"thicknesses_A": {"CaSnO₃": 21.5, "YInO₃": 26.2}, "atoms_held": [1, 3, 6, 8, 11, 14, 17, 20, 23, 26, 29, 31, 34, 36, 39, 42, 45, 48, 51, 53, 56, 59, 63, 66, 70, 73, 76, 79, 82, 85, 89, 92, 95, 98, 102, 105, 108, 111, 115, 118], "structure_before_relaxing_A": {"symbols": ["O", "O", "O", "O", "O", "O", "O", "O", "O", "O", "O", "O", "O", "O", "O", "O", "O", "O", "O", "O", "O", "O", "O", "O", "O", "O", "O", "O", "O", "O", "O", "O", "O", "Sn", "Sn", "Sn", "Sn", "Sn", "Sn", "Sn", "Sn", "Sn", "Sn", "Sn", "Ca", "Ca", "Ca", "Ca", "Ca", "Ca", "Ca", "Ca", "Ca", "Ca", "Ca", "O", "O", "O", "O", "O", "O", "O", "O", "O", "O", "O", "O", "O", "O", "O", "O", "O", "O", "O", "O", "O", "O", "O", "O", "O", "O", "O", "O", "O", "O", "O", "O", "O", "O", "O", "O", "O", "O", "O", "In", "In", "In", "In", "In", "In", "In", "In", "In", "In", "In", "In", "In", "Y", "Y", "Y", "Y", "Y", "Y", "Y", "Y", "Y", "Y", "Y", "Y", "Y"], "cell": [[5.676, 0.0, 0.0], [0.0, 5.676, 0.0], [0.0, 0.0, 47.762762]], "positions": [[1.144512, 1.684595, 47.345326], [1.144512, 1.684595, 7.406273], [1.144512, 1.684595, 15.229982], [3.982512, 1.153405, 8.241145], [3.982512, 1.153405, 16.064854], [1.693488, 4.522595, 47.345326], [1.693488, 4.522595, 7.406273], [1.693488, 4.522595, 15.229982], [4.531488, 3.991405, 8.241145], [4.531488, 3.991405, 16.064854], [0.589587, 0.221097, 1.955927], [0.589587, 0.221097, 9.779636], [0.589587, 0.221097, 17.603345], [2.248413, 3.059097, 1.955927], [2.248413, 3.059097, 9.779636], [2.248413, 3.059097, 17.603345], [1.144512, 1.684595, 4.32929], [1.144512, 1.684595, 12.152999], [1.144512, 1.684595, 19.976708], [3.982512, 1.153405, 3.494418], [3.982512, 1.153405, 11.318127], [3.982512, 1.153405, 19.141836], [1.693488, 4.522595, 4.32929], [1.693488, 4.522595, 12.152999], [1.693488, 4.522595, 19.976708], [4.531488, 3.991405, 3.494418], [4.531488, 3.991405, 11.318127], [4.531488, 3.991405, 19.141836], [5.086413, 5.454903, 5.867782], [5.086413, 5.454903, 13.691491], [3.427587, 2.616903, 5.867782], [3.427587, 2.616903, 13.691491], [3.427587, 2.616903, 21.5152], [0.0, 0.0, 0.0], [0.0, 0.0, 7.823709], [0.0, 0.0, 15.647418], [2.838, 2.838, 7.823709], [2.838, 2.838, 15.647418], [0.0, 0.0, 3.911854], [0.0, 0.0, 11.735563], [0.0, 0.0, 19.559272], [2.838, 2.838, 3.911854], [2.838, 2.838, 11.735563], [2.838, 2.838, 19.559272], [2.900187, 5.404037, 1.955927], [2.900187, 5.404037, 9.779636], [2.900187, 5.404037, 17.603345], [5.613813, 2.566037, 1.955927], [5.613813, 2.566037, 9.779636], [5.613813, 2.566037, 17.603345], [2.775813, 0.271963, 5.867782], [2.775813, 0.271963, 13.691491], [0.062187, 3.109963, 5.867782], [0.062187, 3.109963, 13.691491], [0.062187, 3.109963, 21.5152], [1.080197, 1.755893, 22.943179], [1.080197, 1.755893, 31.019352], [1.080197, 1.755893, 39.095525], [3.918197, 1.082107, 24.125307], [3.918197, 1.082107, 32.20148], [3.918197, 1.082107, 40.277653], [3.918197, 1.082107, 0.591064], [1.757803, 4.593893, 22.943179], [1.757803, 4.593893, 31.019352], [1.757803, 4.593893, 39.095525], [4.595803, 3.920107, 24.125307], [4.595803, 3.920107, 32.20148], [4.595803, 3.920107, 40.277653], [4.595803, 3.920107, 0.591064], [0.806085, 0.391867, 25.553286], [0.806085, 0.391867, 33.629459], [0.806085, 0.391867, 41.705632], [2.031915, 3.229867, 25.553286], [2.031915, 3.229867, 33.629459], [2.031915, 3.229867, 41.705632], [1.080197, 1.755893, 28.163394], [1.080197, 1.755893, 36.239567], [1.080197, 1.755893, 44.31574], [3.918197, 1.082107, 26.981265], [3.918197, 1.082107, 35.057438], [3.918197, 1.082107, 43.133611], [1.757803, 4.593893, 28.163394], [1.757803, 4.593893, 36.239567], [1.757803, 4.593893, 44.31574], [4.595803, 3.920107, 26.981265], [4.595803, 3.920107, 35.057438], [4.595803, 3.920107, 43.133611], [4.869915, 5.284133, 21.5152], [4.869915, 5.284133, 29.591373], [4.869915, 5.284133, 37.667546], [4.869915, 5.284133, 45.743719], [3.644085, 2.446133, 29.591373], [3.644085, 2.446133, 37.667546], [3.644085, 2.446133, 45.743719], [0.0, 0.0, 23.534243], [0.0, 0.0, 31.610416], [0.0, 0.0, 39.686589], [2.838, 2.838, 23.534243], [2.838, 2.838, 31.610416], [2.838, 2.838, 39.686589], [2.838, 2.838, -0.0], [0.0, 0.0, 27.57233], [0.0, 0.0, 35.648503], [0.0, 0.0, 43.724676], [2.838, 2.838, 27.57233], [2.838, 2.838, 35.648503], [2.838, 2.838, 43.724676], [2.939238, 5.346803, 25.553286], [2.939238, 5.346803, 33.629459], [2.939238, 5.346803, 41.705632], [5.574762, 2.508803, 25.553286], [5.574762, 2.508803, 33.629459], [5.574762, 2.508803, 41.705632], [2.736762, 0.329197, 21.5152], [2.736762, 0.329197, 29.591373], [2.736762, 0.329197, 37.667546], [2.736762, 0.329197, 45.743719], [0.101238, 3.167197, 29.591373], [0.101238, 3.167197, 37.667546], [0.101238, 3.167197, 45.743719]]}, "structure_after_relaxing_A": {"symbols": ["O", "O", "O", "O", "O", "O", "O", "O", "O", "O", "O", "O", "O", "O", "O", "O", "O", "O", "O", "O", "O", "O", "O", "O", "O", "O", "O", "O", "O", "O", "O", "O", "O", "Sn", "Sn", "Sn", "Sn", "Sn", "Sn", "Sn", "Sn", "Sn", "Sn", "Sn", "Ca", "Ca", "Ca", "Ca", "Ca", "Ca", "Ca", "Ca", "Ca", "Ca", "Ca", "O", "O", "O", "O", "O", "O", "O", "O", "O", "O", "O", "O", "O", "O", "O", "O", "O", "O", "O", "O", "O", "O", "O", "O", "O", "O", "O", "O", "O", "O", "O", "O", "O", "O", "O", "O", "O", "O", "O", "In", "In", "In", "In", "In", "In", "In", "In", "In", "In", "In", "In", "In", "Y", "Y", "Y", "Y", "Y", "Y", "Y", "Y", "Y", "Y", "Y", "Y", "Y"], "cell": [[5.676, 0.0, 0.0], [0.0, 5.676, 0.0], [0.0, 0.0, 47.762762]], "positions": [[1.087469, 1.581659, 47.185797], [1.144512, 1.684595, 7.406273], [1.142668, 1.686337, 15.241288], [3.982512, 1.153405, 8.241145], [3.984336, 1.151407, 16.055808], [1.64001, 4.496241, 47.16636], [1.693488, 4.522595, 7.406273], [1.697445, 4.522648, 15.23125], [4.531488, 3.991405, 8.241145], [4.535818, 3.983111, 16.044939], [0.571493, 0.226518, 1.930929], [0.589587, 0.221097, 9.779636], [0.599274, 0.212417, 17.608471], [2.251032, 3.088166, 1.984157], [2.248413, 3.059097, 9.779636], [2.240856, 3.069293, 17.612666], [1.139847, 1.686548, 4.324151], [1.144512, 1.684595, 12.152999], [1.200432, 1.636935, 20.013219], [3.985459, 1.157366, 3.490642], [3.982512, 1.153405, 11.318127], [3.982145, 1.137517, 19.099591], [1.693384, 4.535923, 4.338341], [1.693488, 4.522595, 12.152999], [1.739003, 4.552508, 20.043194], [4.539122, 3.995839, 3.497074], [4.531488, 3.991405, 11.318127], [4.555017, 3.979407, 19.064777], [5.083693, 5.457863, 5.86925], [5.086413, 5.454903, 13.691491], [3.426171, 2.618813, 5.866795], [3.427587, 2.616903, 13.691491], [3.503009, 2.532516, 21.460697], [-0.05601, -0.061442, -0.02994], [0.0, 0.0, 7.823709], [0.002587, -0.006872, 15.648723], [2.838, 2.838, 7.823709], [2.838743, 2.837292, 15.648356], [-0.003878, 0.002111, 3.90777], [0.0, 0.0, 11.735563], [-0.018866, -0.013432, 19.563947], [2.84127, 2.842859, 3.910265], [2.838, 2.838, 11.735563], [2.877888, 2.850215, 19.555084], [2.849546, 5.394243, 2.015431], [2.900187, 5.404037, 9.779636], [2.902928, 5.405442, 17.584367], [5.676083, 2.562516, 2.009134], [5.613813, 2.566037, 9.779636], [5.619873, 2.548123, 17.569777], [2.774665, 0.276159, 5.872983], [2.775813, 0.271963, 13.691491], [0.06284, 3.114461, 5.867137], [0.062187, 3.109963, 13.691491], [0.068161, 3.101322, 21.568529], [1.187809, 1.690298, 22.923121], [1.080197, 1.755893, 31.019352], [1.079203, 1.754185, 39.095618], [3.984955, 1.101444, 24.049278], [3.918197, 1.082107, 32.20148], [3.925182, 1.084775, 40.281739], [3.838397, 0.872294, 0.305733], [1.920328, 4.687946, 23.082071], [1.757803, 4.593893, 31.019352], [1.75132, 4.585115, 39.087231], [4.653329, 3.909643, 24.067988], [4.595803, 3.920107, 32.20148], [4.582501, 3.930693, 40.299243], [4.766255, 3.784974, 0.317716], [0.827436, 0.403964, 25.569172], [0.806085, 0.391867, 33.629459], [0.829807, 0.390091, 41.703052], [2.0372, 3.238502, 25.557647], [2.031915, 3.229867, 33.629459], [2.029868, 3.224343, 41.710353], [1.088387, 1.750396, 28.171214], [1.080197, 1.755893, 36.239567], [1.100528, 1.727738, 44.354048], [3.935274, 1.1124, 26.917447], [3.918197, 1.082107, 35.057438], [3.965357, 1.087229, 43.120161], [1.724343, 4.572899, 28.196536], [1.757803, 4.593893, 36.239567], [1.796173, 4.589504, 44.320275], [4.572487, 3.952253, 26.933514], [4.595803, 3.920107, 35.057438], [4.611166, 3.910933, 43.15612], [4.971148, 5.406045, 21.472328], [4.857647, 5.285782, 29.585768], [4.869915, 5.284133, 37.667546], [4.927544, 5.294593, 45.757692], [3.64896, 2.445457, 29.581812], [3.644085, 2.446133, 37.667546], [3.608313, 2.441701, 45.725168], [0.074675, -0.014447, 23.544539], [0.0, 0.0, 31.610416], [0.005191, -0.003006, 39.688199], [2.838982, 2.845546, 23.55289], [2.838, 2.838, 31.610416], [2.834869, 2.83573, 39.688913], [2.894406, 2.80165, -0.013777], [-0.006258, 0.00637, 27.566173], [0.0, 0.0, 35.648503], [0.039754, -0.020547, 43.715879], [2.839945, 2.849488, 27.565663], [2.838, 2.838, 35.648503], [2.832854, 2.817576, 43.716001], [2.956431, 5.360139, 25.476641], [2.939238, 5.346803, 33.629459], [2.963423, 5.338658, 41.719179], [5.574139, 2.510598, 25.547504], [5.574762, 2.508803, 33.629459], [5.564437, 2.49785, 41.709466], [2.755624, 0.358854, 21.570775], [2.723164, 0.331078, 29.588659], [2.736762, 0.329197, 37.667546], [2.736088, 0.308384, 45.798346], [0.112947, 3.173392, 29.590955], [0.101238, 3.167197, 37.667546], [0.085868, 3.116146, 45.789737]]}}, "run_times": ["r²SCAN relaxation of a strained layer in the DFT code, 4 runs (20 atoms): 38 to 56 s each on 16 vCPUs (AMD EPYC, Intel Xeon).", "r²SCAN bands and permittivity of a strained layer in the DFT code, 2 runs (20 atoms): 64 to 130 s each on 16 vCPUs (AMD EPYC, Intel Xeon).", "r²SCAN, HSE06, dielectric-dependent hybrid and spin–orbit levels of a strained layer in the DFT code, 2 runs (20 atoms): 160 to 217 s each on 16 vCPUs (AMD EPYC).", "r²SCAN relaxation of the superlattice (120 atoms): 240 s on 16 vCPUs (Intel Xeon)."]}